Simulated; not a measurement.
{"material": "amorphous Ge₀.₇Si₀.₃O₂ on monolayer WS₂", "family": "amorphous insulators on monolayer channels", "design": {"channel": "WS2", "host": "Ge", "guest": "Si", "share": 0.3, "nitrogen": 0}, "what": "one cell of amorphous Ge₀.₇Si₀.₃O₂", "formula": "Ge26O74Si11", "method": "Quenched from the melt with the learned potential PET-MAD, which also gave the vibrations, and relaxed with its cell in r²SCAN (our DFT code). The gap with vibrations is from one snapshot, so its difference from the gap at rest is noisy. A gap is at Γ. It passes over one filled level for every 20 anions, and up to as many empty ones that are spread over fewer than ten atoms. The optical permittivity is from r²SCAN in VASP.", "check_against_measurements": {"summary": "This method failed its check, against 20 barriers for holes by photoemission on MoS₂ and WS₂ of one or more layers. A change of insulator was 1.31 eV off (root mean square), where 0.5 was allowed and predicting no change gives 1.28. The values were 1.0 eV off, and the worst, one each of TiO₂ and ZnO, 2.5 eV. Three changes of channel on silica were 0.95 eV off, against 0.57. Six conduction edges by internal photoemission were from 0.4 eV too low to 1.4 eV too high. These figures are from before hydrogen was tethered to the anions in the melt. The channel's gap, which the barrier for electrons subtracts, is unchecked, as are the density, the permittivity and the bonds.", "properties": {}}, "caveats": ["By our own rule, a cell is partly crystallised if its cations' strongest Bragg peak is over half a perfect crystal's. Glassy ones have 0.15 to 0.4 of it, and some lie between.", "The hybrid's gaps of these glasses can miss those of real films by about 2 eV either way. Silica's is 9.9 eV against a measured 8.9 (Afanas'ev and Stesmans, 2000)."], "quench_ps": 13.8, "partly_crystallised": false, "density_g_cm3": 3.213, "optical_permittivity_zz": 2.407, "gap_ev": {"r2scan": 4.226, "hse06": 5.45, "dielectric_dependent_pbe0": 8.016, "dielectric_dependent_pbe0_with_vibrations": 7.416}, "cations": {"Ge": {"anions_around": 4.038, "median_bond_angstrom": 1.746}, "Si": {"anions_around": 4.0, "median_bond_angstrom": 1.625}}, "largest_force_left_ev_angstrom": 0.025, "structure_from_learned_potential": {"lattice_angstrom": [[12.125, 0.0, 0.0], [0.0, 12.125, 0.0], [0.0, 0.0, 12.125]], "sites_fractional": [["O", 0.2886, 0.5065, 0.5216], ["Ge", 0.4469, 0.2569, 0.4761], ["O", 0.0141, 0.2851, 0.1825], ["O", 0.4005, 0.7564, 0.2986], ["Ge", 0.6303, 0.8583, 0.0838], ["O", 0.2809, 0.0058, 0.9982], ["Ge", 0.3642, 0.789, 0.5987], ["O", 0.4501, 0.3764, 0.2284], ["O", 0.0287, 0.7886, 0.4855], ["Ge", 0.2667, 0.1428, 0.7462], ["O", 0.6784, 0.3904, 0.2601], ["O", 0.1021, 0.565, 0.7778], ["O", 0.1021, 0.199, 0.375], ["Si", 0.3652, 0.2737, 0.2351], ["O", 0.8686, 0.7037, 0.7097], ["O", 0.2209, 0.0098, 0.7787], ["O", 0.6251, 0.0303, 0.7755], ["Si", 0.5905, 0.8008, 0.4989], ["Ge", 0.9435, 0.8986, 0.5019], ["O", 0.1675, 0.6503, 0.3954], ["O", 0.2307, 0.8012, 0.883], ["Ge", 0.292, 0.9307, 0.8761], ["Ge", 0.4232, 0.6234, 0.2524], ["O", 0.0206, 0.1727, 0.7734], ["Si", 0.8067, 0.1206, 0.2538], ["O", 0.2726, 0.9117, 0.2076], ["O", 0.7338, 0.8266, 0.1807], ["O", 0.8297, 0.6335, 0.0302], ["Ge", 0.0998, 0.7826, 0.944], ["Ge", 0.4792, 0.2464, 0.0244], ["O", 0.1018, 0.3799, 0.6591], ["O", 0.6251, 0.8059, 0.3702], ["O", 0.1313, 0.0878, 0.1508], ["O", 0.4035, 0.341, 0.9458], ["O", 0.3845, 0.3108, 0.5936], ["Si", 0.8779, 0.4187, 0.8435], ["O", 0.5799, 0.9276, 0.5405], ["Si", 0.9229, 0.1751, 0.8642], ["O", 0.687, 0.744, 0.5732], ["Ge", 0.4942, 0.0613, 0.8283], ["O", 0.6254, 0.542, 0.0332], ["Ge", 0.1188, 0.3061, 0.2802], ["Ge", 0.4093, 0.8899, 0.2462], ["O", 0.5217, 0.1331, 0.9482], ["O", 0.9818, 0.4391, 0.9278], ["O", 0.434, 0.9323, 0.8526], ["O", 0.7537, 0.2115, 0.1737], ["Si", 0.2914, 0.3648, 0.8762], ["Ge", 0.7294, 0.9845, 0.8623], ["O", 0.8565, 0.1757, 0.3658], ["O", 0.4073, 0.1912, 0.138], ["O", 0.4979, 0.1314, 0.5207], ["O", 0.2089, 0.4393, 0.9518], ["Ge", 0.9801, 0.1536, 0.4352], ["O", 0.5994, 0.3103, 0.0636], ["O", 0.4572, 0.6011, 0.901], ["O", 0.0933, 0.6472, 0.9903], ["O", 0.0002, 0.825, 0.8447], ["O", 0.9617, 0.2223, 0.5595], ["O", 0.7699, 0.4846, 0.8802], ["O", 0.5118, 0.914, 0.1475], ["O", 0.3559, 0.9326, 0.5735], ["O", 0.0105, 0.0152, 0.4574], ["Ge", 0.7265, 0.7264, 0.7083], ["O", 0.7172, 0.0265, 0.2888], ["O", 0.8455, 0.0653, 0.8503], ["Ge", 0.5537, 0.425, 0.3158], ["Ge", 0.0975, 0.5233, 0.9162], ["Ge", 0.0666, 0.2403, 0.6551], ["O", 0.5837, 0.7528, 0.9998], ["O", 0.4396, 0.6284, 0.1106], ["O", 0.4714, 0.7397, 0.5123], ["O", 0.5368, 0.5675, 0.3239], ["O", 0.1927, 0.1747, 0.6266], ["O", 0.3127, 0.5347, 0.2782], ["Ge", 0.1202, 0.6891, 0.5239], ["Si", 0.9096, 0.8275, 0.7506], ["Ge", 0.2253, 0.5202, 0.3898], ["Si", 0.7591, 0.527, 0.0104], ["O", 0.9259, 0.9093, 0.6469], ["O", 0.981, 0.1688, 0.9831], ["O", 0.6923, 0.957, 0.9967], ["O", 0.8319, 0.8689, 0.4165], ["O", 0.6307, 0.6586, 0.7829], ["O", 0.4765, 0.5335, 0.6593], ["O", 0.3644, 0.2273, 0.3614], ["O", 0.2368, 0.2459, 0.8436], ["O", 0.0901, 0.8753, 0.0544], ["O", 0.2404, 0.3073, 0.2056], ["Ge", 0.4871, 0.6316, 0.765], ["Ge", 0.0066, 0.1531, 0.1214], ["Ge", 0.1922, 0.9675, 0.1039], ["Si", 0.7048, 0.3319, 0.1421], ["O", 0.789, 0.4122, 0.0796], ["O", 0.9083, 0.0672, 0.184], ["O", 0.7766, 0.8571, 0.7933], ["O", 0.4158, 0.7513, 0.7284], ["O", 0.4359, 0.9823, 0.3536], ["O", 0.23, 0.7378, 0.604], ["Ge", 0.3625, 0.4473, 0.6312], ["Ge", 0.4612, 0.9964, 0.4938], ["O", 0.5438, 0.3588, 0.4438], ["O", 0.8525, 0.2866, 0.8447], ["Ge", 0.7328, 0.8846, 0.3129], ["O", 0.9149, 0.4612, 0.7204], ["Si", 0.5296, 0.6298, 0.012], ["Si", 0.0385, 0.4965, 0.6813], ["O", 0.1203, 0.426, 0.3612], ["O", 0.311, 0.4377, 0.7648], ["O", 0.0446, 0.5775, 0.5758], ["O", 0.4117, 0.1361, 0.7372]]}, "structure_after_r2scan": {"lattice_angstrom": [[12.195, -0.289, -0.503], [-0.289, 11.983, 0.448], [-0.503, 0.448, 12.003]], "sites_fractional": [["O", 0.2334, 0.4673, 0.523], ["Ge", 0.4589, 0.2633, 0.4851], ["O", 0.027, 0.2789, 0.1489], ["O", 0.4297, 0.7592, 0.293], ["Ge", 0.6219, 0.857, 0.0907], ["O", 0.2739, 0.0028, 0.9968], ["Ge", 0.3728, 0.786, 0.5843], ["O", 0.4612, 0.386, 0.2282], ["O", 0.074, 0.8218, 0.5052], ["Ge", 0.2596, 0.1464, 0.7552], ["O", 0.6941, 0.3893, 0.2631], ["O", 0.084, 0.58, 0.7794], ["O", 0.1225, 0.1952, 0.355], ["Si", 0.377, 0.2776, 0.2361], ["O", 0.8684, 0.6933, 0.7435], ["O", 0.2171, 0.005, 0.77], ["O", 0.6151, 0.0365, 0.7878], ["Si", 0.6089, 0.8045, 0.5367], ["Ge", 0.9648, 0.906, 0.5118], ["O", 0.1421, 0.6449, 0.3798], ["O", 0.2282, 0.7921, 0.8945], ["Ge", 0.2874, 0.9263, 0.8803], ["Ge", 0.4393, 0.6221, 0.2629], ["O", 0.9963, 0.1658, 0.7379], ["Si", 0.8189, 0.1209, 0.2327], ["O", 0.2891, 0.9234, 0.223], ["O", 0.7153, 0.8112, 0.2024], ["O", 0.7709, 0.6494, 0.9283], ["Ge", 0.1013, 0.7719, 0.9549], ["Ge", 0.4803, 0.2442, 0.0335], ["O", 0.0778, 0.3944, 0.6877], ["O", 0.6595, 0.8138, 0.4151], ["O", 0.13, 0.0724, 0.1483], ["O", 0.3913, 0.3384, 0.96], ["O", 0.405, 0.3257, 0.5918], ["Si", 0.8593, 0.4119, 0.832], ["O", 0.5898, 0.9332, 0.565], ["Si", 0.922, 0.168, 0.8426], ["O", 0.6854, 0.7447, 0.6346], ["Ge", 0.492, 0.0659, 0.843], ["O", 0.6006, 0.5384, 0.0147], ["Ge", 0.1328, 0.3054, 0.2518], ["Ge", 0.4289, 0.9005, 0.2476], ["O", 0.5237, 0.135, 0.9639], ["O", 0.9602, 0.4415, 0.925], ["O", 0.4291, 0.9334, 0.8705], ["O", 0.771, 0.2287, 0.1609], ["Si", 0.2757, 0.3518, 0.8837], ["Ge", 0.7265, 0.9745, 0.8641], ["O", 0.8816, 0.1638, 0.346], ["O", 0.4215, 0.1888, 0.1558], ["O", 0.4987, 0.1324, 0.5388], ["O", 0.1931, 0.4253, 0.9457], ["Ge", 0.005, 0.1645, 0.4259], ["O", 0.6003, 0.32, 0.0653], ["O", 0.4188, 0.6093, 0.9032], ["O", 0.0888, 0.6304, 0.9992], ["O", 0.0023, 0.8352, 0.8581], ["O", 0.9902, 0.2689, 0.5159], ["O", 0.7415, 0.4509, 0.8637], ["O", 0.5125, 0.9266, 0.1364], ["O", 0.3563, 0.9281, 0.5417], ["O", 0.0251, 0.0394, 0.5043], ["Ge", 0.7283, 0.6948, 0.7792], ["O", 0.7273, 0.0247, 0.2706], ["O", 0.8436, 0.0561, 0.8463], ["Ge", 0.5756, 0.4249, 0.3171], ["Ge", 0.0857, 0.5165, 0.9155], ["Ge", 0.0624, 0.2598, 0.6458], ["O", 0.5656, 0.7515, 0.0097], ["O", 0.4303, 0.6112, 0.1186], ["O", 0.4852, 0.7446, 0.5167], ["O", 0.5644, 0.569, 0.3223], ["O", 0.193, 0.2083, 0.6335], ["O", 0.3369, 0.538, 0.3245], ["Ge", 0.1209, 0.6889, 0.5112], ["Si", 0.9038, 0.8223, 0.7619], ["Ge", 0.2115, 0.5208, 0.3823], ["Si", 0.722, 0.5262, 0.9699], ["O", 0.918, 0.8959, 0.6463], ["O", 0.0035, 0.1628, 0.9551], ["O", 0.698, 0.9479, 0.0024], ["O", 0.8767, 0.8802, 0.3936], ["O", 0.6029, 0.6216, 0.7947], ["O", 0.4297, 0.5533, 0.6538], ["O", 0.3707, 0.2344, 0.3669], ["O", 0.2237, 0.2259, 0.863], ["O", 0.1053, 0.8484, 0.0737], ["O", 0.2546, 0.3086, 0.1874], ["Ge", 0.4621, 0.6342, 0.7683], ["Ge", 0.0138, 0.1447, 0.0987], ["Ge", 0.1978, 0.96, 0.1093], ["Si", 0.7122, 0.347, 0.1409], ["O", 0.7802, 0.448, 0.0751], ["O", 0.9029, 0.0683, 0.1542], ["O", 0.7778, 0.8519, 0.8093], ["O", 0.4191, 0.7687, 0.7261], ["O", 0.4799, 0.9899, 0.3499], ["O", 0.253, 0.701, 0.579], ["Ge", 0.3387, 0.4403, 0.6286], ["Ge", 0.4768, 0.9986, 0.4943], ["O", 0.5708, 0.35, 0.4468], ["O", 0.8488, 0.2771, 0.8282], ["Ge", 0.745, 0.8846, 0.3237], ["O", 0.8907, 0.4723, 0.7113], ["Si", 0.505, 0.6268, 0.0129], ["Si", 0.0155, 0.5117, 0.6816], ["O", 0.1196, 0.4332, 0.3076], ["O", 0.2967, 0.4126, 0.7623], ["O", 0.0255, 0.5912, 0.5682], ["O", 0.4039, 0.149, 0.7533]]}, "run_times": ["r²SCAN and HSE06 on the channel in our DFT code, 2 runs (3 to 12 atoms): 22 to 28 s each on 16 vCPUs (AMD EPYC, Intel Xeon).", "melt, quench and vibrations of the glass with PET-MAD, 6 runs (111 atoms): 1,515 to 1,641 s each on 4 vCPUs (AMD EPYC).", "r²SCAN relaxation of the glass in our DFT code, 6 runs (111 atoms): 100 to 684 s each on 16 vCPUs (AMD EPYC).", "levels of the glass in our DFT code, once with HSE06 and twice with dielectric-dependent PBE0, 6 runs (111 atoms): 326 to 715 s each on 16 vCPUs (AMD EPYC, Intel Xeon).", "melt and quench of the film with PET-MAD, 16 runs (141 atoms): 900 to 4,262 s each on 4 vCPUs (AMD EPYC, Intel Xeon).", "relaxation of the sheet on the film with PET-MAD and D3, 16 runs (177 atoms): 357 to 1,102 s each on 4 vCPUs (AMD EPYC, Intel Xeon).", "r²SCAN+rVV10 relaxation of the stack in our DFT code, 16 runs (177 atoms): 71 to 198 s each on 16 vCPUs (AMD EPYC, Intel Xeon)."]}